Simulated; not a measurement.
{"series": "on several surfaces: Ga(NMe₂)₃ monomer binds at X–H and loses NMe₂ as HNMe₂", "what_changes": "the surface", "about": "These values are gathered from the members' own records, and the series may have further members that aren't given here. A pair of members is compared in the methods that have both. The methods disagree on it if two put it in opposite orders, each by more than any stated margin, and it's otherwise too close to tell if one is within that margin. Signs are counted likewise. A percentage is null where the mean size is within the margin. Agreement between methods doesn't show that they're right.", "quantities": [{"quantity": "the barrier from the lowest earlier minimum on the surface to the saddle, in eV"}, {"quantity": "the largest rise on the whole way from the reactants to the products, any desorption included, in eV"}, {"quantity": "the saddle's energy from the gas, in eV", "methods_and_checks": ["Plane-wave PAW DFT on slabs in the DFT code, with no zero-point terms. A learned potential proposed the structures, r²SCAN+rVV10 converged them, and any other method is a single point on those. This sort of step missed our check against measurements. Against 4 measured apparent activation energies, of silanes with silica's OH and of water with Al–CH₃, with zero-point terms added, r²SCAN+rVV10 was off by 0.27 eV on average (31% of their mean size), and too low in 2. On the same structures the error was 0.26 eV (30%) in HSE06-D3(BJ), 0.28 eV (33%) in rev-vdW-DF2, 0.48 eV (56%) in RPBE. Of 5 differences over 0.3 eV between those cases, r²SCAN+rVV10 had the right sign in 3, and was off by 0.45 eV (55%) on average. One reference was measured in supercritical CO₂, and one is our slope through two measured rates. No barrier of a metal precursor, or on a nitride, was checked. As a rough test of energies, one molecule's ligand exchanges in r²SCAN+rVV10 released this share of a whole cycle's measured heat, which includes the film's condensation: 72% for Al₂O₃. RPBE has no dispersion term, so can put a state that dispersion binds, as it does a large adsorbed molecule, far too high. The methods' agreement is therefore also counted without it."], "members": [{"member": "GaN(10-10), with one NH₂ on each top Ga and one H on each top N", "note": "Its own record lists a doubt. Its largest rise ends at a product far above its lowest.", "r²SCAN+rVV10": -0.6, "HSE06-D3(BJ)": -0.61, "rev-vdW-DF2": -0.33, "RPBE": 1.59, "ωB97M-V": -0.42}, {"member": "hydroxylated bixbyite In₂O₃(111), with 3.4 bridging OH per nm²", "note": "A path with no barrier was found. "}, {"member": "hydroxylated monoclinic HfO₂(-111), with 2.3 terminal OH and 2.3 bridging OH per nm²", "note": "Its own record lists a doubt. DFT also found a path with no barrier, whose end or products lie higher.", "r²SCAN+rVV10": -2.7, "HSE06-D3(BJ)": -2.8, "rev-vdW-DF2": -2.18, "RPBE": 0.22, "ωB97M-V": -2.67}, {"member": "hydroxylated rutile SnO₂(110), with 4.7 terminal OH and 4.7 bridging OH per nm²", "note": "A path with no barrier was found."}, {"member": "hydroxylated wurtzite ZnO(0001), with 5.6 bridging OH per nm²", "note": "Its own record lists a doubt.", "HSE06-D3(BJ)": -1.99, "rev-vdW-DF2": -1.65, "RPBE": 0.03}, {"member": "hydroxylated β-Ga₂O₃(010), with 5.8 terminal OH and 5.8 bridging OH per nm²", "note": "Only a later part of the step has a saddle."}]}, {"quantity": "the adsorption energy, in eV", "methods_and_checks": ["Plane-wave PAW DFT on slabs in the DFT code, with no zero-point terms. A learned potential proposed the structures, r²SCAN+rVV10 converged them, and any other method is a single point on those. This sort of step missed our check against measurements. Against 4 measured apparent activation energies, of silanes with silica's OH and of water with Al–CH₃, with zero-point terms added, r²SCAN+rVV10 was off by 0.27 eV on average (31% of their mean size), and too low in 2. On the same structures the error was 0.26 eV (30%) in HSE06-D3(BJ), 0.28 eV (33%) in rev-vdW-DF2, 0.48 eV (56%) in RPBE. Of 5 differences over 0.3 eV between those cases, r²SCAN+rVV10 had the right sign in 3, and was off by 0.45 eV (55%) on average. One reference was measured in supercritical CO₂, and one is our slope through two measured rates. No barrier of a metal precursor, or on a nitride, was checked. As a rough test of energies, one molecule's ligand exchanges in r²SCAN+rVV10 released this share of a whole cycle's measured heat, which includes the film's condensation: 72% for Al₂O₃. RPBE has no dispersion term, so can put a state that dispersion binds, as it does a large adsorbed molecule, far too high. The methods' agreement is therefore also counted without it."]}, {"quantity": "the reaction energy, in eV", "methods_and_checks": ["Plane-wave PAW DFT on slabs in the DFT code, with no zero-point terms. A learned potential proposed the structures, r²SCAN+rVV10 converged them, and any other method is a single point on those. This sort of step missed our check against measurements. Against 4 measured apparent activation energies, of silanes with silica's OH and of water with Al–CH₃, with zero-point terms added, r²SCAN+rVV10 was off by 0.27 eV on average (31% of their mean size), and too low in 2. On the same structures the error was 0.26 eV (30%) in HSE06-D3(BJ), 0.28 eV (33%) in rev-vdW-DF2, 0.48 eV (56%) in RPBE. Of 5 differences over 0.3 eV between those cases, r²SCAN+rVV10 had the right sign in 3, and was off by 0.45 eV (55%) on average. One reference was measured in supercritical CO₂, and one is our slope through two measured rates. No barrier of a metal precursor, or on a nitride, was checked. As a rough test of energies, one molecule's ligand exchanges in r²SCAN+rVV10 released this share of a whole cycle's measured heat, which includes the film's condensation: 72% for Al₂O₃. RPBE has no dispersion term, so can put a state that dispersion binds, as it does a large adsorbed molecule, far too high. The methods' agreement is therefore also counted without it."]}]}